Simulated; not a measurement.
{"material": "AlN with Be on 8.33% of the cation sites and Zr on 8.33% of the cation sites, stress-free", "series": ["AlN with 4 X on cation sites and 4 Zr on cation sites, in a cell of 48 formula units, stress-free: the element X changes", "AlN with 4 Be on cation sites and 4 X on cation sites, in a cell of 48 formula units, stress-free: the element X changes", "AlN with n Be on cation sites and n Zr on cation sites, in a cell of 48 formula units, stress-free: the number n changes"], "method": "Plane-wave PAW DFT in our DFT code, with static nuclei, in a neutral periodic cell of 48 formula units, Al40Be4Zr4N48. Structures were searched with the learned potential PET-MAD, which also proposed the steps, and relaxed on r²SCAN+rVV10's forces at the k-point (¼, ¼, ¼). Values in r²SCAN, PBEsol and LDA are each relaxed again in that functional, on its own lattice, and HSE06's are single points on the r²SCAN+rVV10 structures. Energies, gaps and charges are taken on four k-points that include Γ, after a search for lower electronic states, which also tries spin in the main method, and in the others if the gap is narrow. A gap is between the last filled and the first empty level there, a defect's included. The smooth cutoff is centred at 570 eV, or 510 eV in HSE06. The cell's size and c/a are free, and it keeps its hexagonal or cubic shape. The cations are in one fixed quasi-random arrangement. Coordinations are Hoppe's effective ones, with their weighted bond lengths. The layered structure is the wurtzite's own cell, relaxed with each column's mean buckling held at zero, so it needn't be a minimum. Rock salt and zinc blende have a quasi-random arrangement of their own. Two cells' levels are lined up by the mean electrostatic potential at their N atoms. There is no vibrational, surface or interface energy.", "known_errors": ["The checks against measurements give mean differences, for r²SCAN+rVV10 unless another method is named. Our marks were set beforehand. A value's is in brackets, and changes between compositions or stresses have to be within 50% of their size, with 80% going the right way.", "The lattice constant a, against AlScN and GaScN films: 0.8% off on 13 values (mark 1%); the changes are 31% off; 9 of 9 go the right way. This met our marks.", "The ratio c/a, against AlScN, AlBN, GaScN and ZnMgO films: 0.9% off on 20 values (mark 1.5%); the changes are 33% off; 12 of 12 go the right way. This met our marks.", "The HSE06 gap, against AlScN, AlBN, AlYN and ZnMgO films: 12% off on 13 values (mark 10%); the changes are 39% off; 7 of 8 go the right way. This missed our marks.", "The dopant's share past which rock salt is lower than wurtzite, against where it first appears in films: 33% off on 4 values (mark 25%). This missed our marks. It's 49% against 35 to 40% in AlScN, 37% against 58% in ZnMgO, and 19% against 30% in AlCrN.", "Other dopants weren't checked, nor the effects of vacancies or strain.", "VASP's r²SCAN+rVV10 differs by 1% on 7 energies (of 339 meV per formula unit on average).", "In undoped crystals, on 33 energies (of 350 meV per formula unit on average), the differences from the RPA are 3% for r²SCAN+rVV10, 5% for r²SCAN, 9% for PBEsol, 6% for LDA and 4% for HSE06.", "A doped cell's stress-free phases are searched twice, the second time harder. So a lower form may remain.", "Another quasi-random arrangement of the dopants changed 36 energies between phases by 5% on average, and 27 meV per formula unit at most."], "energy_over_the_wurtzite_phase_meV_per_formula_unit": {"layered hexagonal (held flat)": {"r²SCAN+rVV10": 179.2, "r²SCAN": 187.5, "PBEsol": 144.7, "LDA": 143.2, "HSE06": 173.8, "methods_agree_on_the_sign": "yes"}, "rock salt": {"r²SCAN+rVV10": 274.6, "r²SCAN": 313.4, "PBEsol": 184.5, "LDA": 172.5, "HSE06": 263.3, "methods_agree_on_the_sign": "yes"}, "zinc blende": {"r²SCAN+rVV10": 45.4, "r²SCAN": 45.3, "PBEsol": 42.7, "LDA": 43.6, "HSE06": 50.2, "methods_agree_on_the_sign": "yes"}}, "lowest_of_these": {"r²SCAN+rVV10": "wurtzite", "r²SCAN": "wurtzite", "PBEsol": "wurtzite", "LDA": "wurtzite", "HSE06": "wurtzite"}, "changes": {"from": "AlN, stress-free", "the layered hexagonal (held flat) phase's energy over the wurtzite phase's, in meV per formula unit": {"r²SCAN+rVV10": -38.2, "r²SCAN": -39.9, "PBEsol": -40.0, "LDA": -38.0, "HSE06": -42.1, "methods_agree_on_the_sign": "yes"}, "the rock salt phase's energy over the wurtzite phase's, in meV per formula unit": {"r²SCAN+rVV10": -26.3, "r²SCAN": -28.8, "PBEsol": -24.2, "LDA": -21.5, "HSE06": -27.1, "methods_agree_on_the_sign": "yes"}, "the zinc blende phase's energy over the wurtzite phase's, in meV per formula unit": {"r²SCAN+rVV10": -2.5, "r²SCAN": -3.0, "PBEsol": -1.8, "LDA": -1.5, "HSE06": -2.1, "methods_agree_on_the_sign": "too close to tell"}, "the wurtzite phase's gap, in eV": {"r²SCAN+rVV10": -1.82, "r²SCAN": -1.81, "PBEsol": -1.46, "LDA": -1.78, "HSE06": -1.8, "methods_agree_on_the_sign": "yes"}, "the wurtzite phase's last filled and first empty levels, in eV": {"HSE06": [0.41, -1.39]}}, "phases": {"wurtzite": {"search": "PET-MAD relaxed 51 starts, of which 51 kept this phase, and r²SCAN+rVV10 refined 2.", "r²SCAN+rVV10": {"a_A": 3.136, "c_A": 4.951, "c_over_a": 1.579, "mean_u": 0.3859, "least_and_most_buckling_of_a_column_A": [0.42, 0.66], "volume_per_cation_site_A3": 21.08, "by_element": {"Al": {"coordination": 4.0, "bond_A": 1.892, "bader_charge_e": 2.5}, "Be": {"coordination": 3.9, "bond_A": 1.838, "bader_charge_e": 1.73}, "Zr": {"coordination": 4.0, "bond_A": 2.046, "bader_charge_e": 2.29}, "N": {"coordination": 3.9, "bond_A": 1.898, "bader_charge_e": -2.42}}}, "r²SCAN": {"a_A": 3.139, "c_A": 4.959}, "PBEsol": {"a_A": 3.143, "c_A": 4.952}, "LDA": {"a_A": 3.119, "c_A": 4.911}, "gap_eV": {"r²SCAN+rVV10": 3.07, "r²SCAN": 3.09, "PBEsol": 2.65, "LDA": 2.64, "HSE06": 3.83}}, "layered hexagonal (held flat)": {"r²SCAN+rVV10": {"a_A": 3.301, "c_A": 4.244, "c_over_a": 1.286, "mean_u": 0.5, "least_and_most_buckling_of_a_column_A": [0.0, 0.0], "volume_per_cation_site_A3": 20.03, "by_element": {"Al": {"coordination": 4.4, "bond_A": 1.94, "bader_charge_e": 2.52}, "Be": {"coordination": 3.6, "bond_A": 1.855, "bader_charge_e": 1.75}, "Zr": {"coordination": 4.7, "bond_A": 2.071, "bader_charge_e": 2.31}, "N": {"coordination": 4.4, "bond_A": 1.944, "bader_charge_e": -2.44}}}, "r²SCAN": {"a_A": 3.304, "c_A": 4.253}, "PBEsol": {"a_A": 3.312, "c_A": 4.238}, "LDA": {"a_A": 3.288, "c_A": 4.195}, "gap_eV": {"r²SCAN+rVV10": 2.27, "r²SCAN": 2.29, "PBEsol": 1.89, "LDA": 1.85, "HSE06": 3.05}, "last_filled_and_first_empty_levels'_shifts_from_the_wurtzite_phase_eV": {"HSE06": [1.11, 0.33]}}, "rock salt": {"search": "PET-MAD relaxed 51 starts, of which 51 kept this phase, and r²SCAN+rVV10 refined 2.", "r²SCAN+rVV10": {"a_A": 4.097, "volume_per_cation_site_A3": 17.19, "by_element": {"Al": {"coordination": 5.9, "bond_A": 2.029, "bader_charge_e": 2.54}, "Zr": {"coordination": 5.8, "bond_A": 2.139, "bader_charge_e": 2.37}, "Be": {"coordination": 3.2, "bond_A": 1.78, "bader_charge_e": 1.74}, "N": {"coordination": 5.5, "bond_A": 2.019, "bader_charge_e": -2.46}}}, "r²SCAN": {"a_A": 4.103}, "PBEsol": {"a_A": 4.102}, "LDA": {"a_A": 4.069}, "gap_eV": {"r²SCAN+rVV10": 2.41, "r²SCAN": 2.44, "PBEsol": 1.94, "LDA": 1.91, "HSE06": 3.15}, "last_filled_and_first_empty_levels'_shifts_from_the_wurtzite_phase_eV": {"HSE06": [0.59, -0.09]}}, "zinc blende": {"search": "PET-MAD relaxed 51 starts, of which 51 kept this phase, and r²SCAN+rVV10 refined 2.", "r²SCAN+rVV10": {"a_A": 4.391, "volume_per_cation_site_A3": 21.16, "by_element": {"Al": {"coordination": 4.0, "bond_A": 1.893, "bader_charge_e": 2.49}, "Zr": {"coordination": 4.0, "bond_A": 2.044, "bader_charge_e": 2.26}, "Be": {"coordination": 3.9, "bond_A": 1.836, "bader_charge_e": 1.73}, "N": {"coordination": 3.9, "bond_A": 1.898, "bader_charge_e": -2.41}}}, "r²SCAN": {"a_A": 4.396}, "PBEsol": {"a_A": 4.398}, "LDA": {"a_A": 4.363}, "gap_eV": {"r²SCAN+rVV10": 2.93, "r²SCAN": 2.96, "PBEsol": 2.45, "LDA": 2.45, "HSE06": 3.62}, "last_filled_and_first_empty_levels'_shifts_from_the_wurtzite_phase_eV": {"HSE06": [-0.06, -0.26]}}}, "r²SCAN+rVV10_structure_of_the_wurtzite_phase": {"cell_A": [[9.407, 0.0, 0.0], [0.0, 10.863, 0.0], [0.0, 0.0, 9.901]], "fractional_positions": {"Al": "0.9982 0.9994 0.9980; 0.1669 0.2466 0.9995; 0.0028 0.1604 0.2521; 0.1691 0.4092 0.2480; 0.0013 0.9983 0.5018; 0.1670 0.2417 0.5020; 0.0016 0.1645 0.7503; 0.1657 0.4146 0.7557; 0.0046 0.5035 0.9949; 0.1625 0.7564 0.9882; 0.0026 0.6745 0.2541; 0.1671 0.9256 0.2558; 0.9992 0.5011 0.5073; 0.1681 0.7596 0.5082; 0.0030 0.6685 0.7497; 0.1718 0.9189 0.7457; 0.3362 0.0019 0.9971; 0.5015 0.2441 0.9952; 0.3327 0.1640 0.2544; 0.4974 0.4023 0.2464; 0.5022 0.2416 0.5051; 0.3357 0.1673 0.7467; 0.3368 0.4943 0.9796; 0.5002 0.7606 0.9824; 0.4979 0.9305 0.2531; 0.4954 0.7621 0.5139; 0.4976 0.9221 0.7501; 0.8311 0.2391 0.9929; 0.6641 0.1573 0.2472; 0.6649 0.9991 0.4997; 0.8326 0.2445 0.5066; 0.6628 0.1650 0.7539; 0.8317 0.4143 0.7554; 0.6607 0.4970 0.9842; 0.8345 0.7564 0.9919; 0.8339 0.9240 0.2467; 0.6684 0.4959 0.5160; 0.8353 0.7538 0.5087; 0.6614 0.6657 0.7516; 0.8301 0.9203 0.7549", "Be": "0.3336 0.0026 0.5069; 0.5049 0.4089 0.7611; 0.3325 0.6704 0.7579; 0.6648 0.0004 0.0014", "Zr": "0.3271 0.6673 0.2250; 0.3387 0.4996 0.5146; 0.8362 0.4115 0.2405; 0.6657 0.6733 0.2474", "N": "0.0015 0.0007 0.1910; 0.1639 0.2465 0.1927; 0.9979 0.1652 0.4428; 0.1575 0.4115 0.4406; 0.9991 0.9990 0.6921; 0.1659 0.2509 0.6919; 0.0016 0.1653 0.9407; 0.1640 0.4134 0.9445; 0.0160 0.5103 0.1892; 0.1514 0.7643 0.1843; 0.0013 0.6677 0.4455; 0.1697 0.9212 0.4453; 0.9990 0.4995 0.6969; 0.1727 0.7479 0.6978; 0.9987 0.6679 0.9398; 0.1672 0.9207 0.9381; 0.3306 0.0027 0.1896; 0.5005 0.2416 0.1898; 0.3341 0.1647 0.4441; 0.5149 0.4091 0.4374; 0.3339 0.0030 0.6858; 0.5010 0.2549 0.6941; 0.3317 0.1674 0.9398; 0.5014 0.4097 0.9368; 0.3349 0.4814 0.1863; 0.4997 0.7699 0.1789; 0.3343 0.6782 0.4389; 0.4967 0.9208 0.4434; 0.3345 0.5042 0.7168; 0.4925 0.7492 0.7032; 0.3318 0.6676 0.9587; 0.5040 0.9251 0.9398; 0.6666 0.9973 0.1879; 0.8345 0.2337 0.1869; 0.6696 0.1651 0.4400; 0.8340 0.4162 0.4505; 0.6667 0.0006 0.6889; 0.8334 0.2488 0.6967; 0.6660 0.1596 0.9432; 0.8357 0.4143 0.9528; 0.6520 0.4945 0.1805; 0.8449 0.7567 0.1867; 0.6641 0.6660 0.4575; 0.8335 0.9152 0.4400; 0.6634 0.4964 0.7040; 0.8322 0.7505 0.6974; 0.6669 0.6674 0.9471; 0.8294 0.9209 0.9444"}}, "run_times": ["one phase's search with PET-MAD, and its r²SCAN+rVV10 relaxations in our DFT code, 6 runs (96 atoms): 115 to 259 s each on 8 vCPUs (AMD EPYC 9755, Intel Xeon).", "one route's r²SCAN+rVV10 relaxations and elastic bands in our DFT code, with starts and steps from PET-MAD (96 atoms): 526 s on 8 vCPUs (AMD EPYC 9755).", "r²SCAN+rVV10 single points in our DFT code, with a search for lower electronic states and Bader charges (96 atoms): 552 s on 8 vCPUs (AMD EPYC 9755).", "the phases, bands and saddle relaxed again in r²SCAN, in our DFT code, with steps from PET-MAD (96 atoms): 473 s on 8 vCPUs (AMD EPYC 9755).", "r²SCAN single points in our DFT code, with a search for lower electronic states (96 atoms): 235 s on 8 vCPUs (AMD EPYC 9755).", "the phases, bands and saddle relaxed again in PBEsol, in our DFT code, with steps from PET-MAD (96 atoms): 423 s on 8 vCPUs (AMD EPYC 9755).", "PBEsol single points in our DFT code, with a search for lower electronic states (96 atoms): 54 s on 8 vCPUs (AMD EPYC 9755).", "the phases, bands and saddle relaxed again in LDA, in our DFT code, with steps from PET-MAD (96 atoms): 274 s on 8 vCPUs (AMD EPYC 9755).", "LDA single points in our DFT code, with a search for lower electronic states (96 atoms): 71 s on 8 vCPUs (AMD EPYC 9755).", "HSE06 single points in our DFT code, with a search for lower electronic states (96 atoms): 32 s on one H100."]}